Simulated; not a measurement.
{"formula": "SbO2F", "space_group": "Cc", "property": "self-trapping of a carrier as a small polaron", "of": {"carrier": "electron"}, "method": {"name": "r²SCAN supercell at one k-point, searched from several distortions in PBEsol, with the carrier's self-interaction avoided by taking its energy from an orbital of the distorted, neutral cell and its forces from a run with a twentieth of it, and corrected for the cell's size", "program": "VASP 6.6.1, with our DFT code for the permittivities, and pydefect 0.10.1 for the correction", "known_error": "In 34 cases in oxides and halides, of which only three were free holes, it agreed with measurement on whether a carrier traps itself."}, "notes": ["A starting distortion around a single atom was calculated for Sb, and for no other element.", "The values leave out spin–orbit coupling.", "The remaining notes are on the crystal's structure and ground state.", "The gap in r²SCAN is typically 20 to 30% too narrow, by our tests."], "caution": "The crystal's structure or ground state is in some doubt; see the notes after the results.", "structure": {"cell": {"a": 8.618, "b": 5.17, "c": 5.468, "beta": 124.58}, "sites": [["Sb", "4a", 0, 0.2185, 0], ["O", "4a", 0.0665, 0.0781, 0.7489], ["O", "4a", 0.2403, 0.3804, 0.2622], ["F", "4a", 0.4315, 0.0559, 0.7495]], "relaxed_in": "r²SCAN", "starting_structure": "a calculated one from the Materials Project"}, "values": {"trapping_energy_eV": 0.0}, "ground_state": {"method": "r²SCAN", "program": "our DFT code", "energy_above_hull_meV_per_atom": 24, "magnetic_order": "none"}, "notes_on_the_results": {"notes": ["The supercell has 64 atoms, and its images lie 10.1 Å apart. In that cell, at one mean-value k-point, away from Γ, VASP relaxed two starting distortions with PBEsol, in which none bound the electron, and then the likeliest of them with r²SCAN. In r²SCAN, at that k-point, the undistorted cell's lowest empty orbital is 44% on O, 43% on Sb and 13% on F, counting only what lies within spheres about the atoms, which would miss much of it if it is s-like.", "No self-trapped electron was found. Held on and around one Sb (one with 2 F and 4 O neighbours), it costs 0.45 eV more than a free electron at the conduction-band bottom, and is on the verge of spreading out. So the trapping energy is given as 0. A large polaron, wider than the cell, isn't ruled out.", "The remaining notes are on the crystal's structure and ground state.", "The crystal lies 24 meV per atom above another structure of this formula, one from our own calculations in space group P2_1/c, whose strongest bonds, judged by their lengths, form layers."]}, "run_times": {"this_property": ["Our DFT code, r²SCAN single point (8 atoms, 100 k-points): 8 s on 4 vCPUs (Intel Xeon 6975P-C).", "Our DFT code, r²SCAN DFPT Γ-point phonons, permittivity and Born charges with their ground state (8 atoms, 144 k-points, further k-points of its own for the field's response): 36 s on 16 vCPUs (Intel Xeon).", "pydefect, finite-size charge corrections, 2 runs: 3 to 4 s each on 4 vCPUs (AMD EPYC)."]}}